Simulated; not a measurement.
{"material": "amorphous SiO₂/largely crystalline HfO₂ with an oxide layer of 75% La and 25% Mg", "family": "dipole layers between amorphous silica and largely crystalline hafnia", "design": {"dopant": "La", "codopant": "Mg", "share": 25}, "added_cations_1e14_per_cm2": {"La": 5.44, "Mg": 1.81}, "method": "Learned potentials made this structure. NEP89 quenched the two films, and PET-MAD relaxed them, and then, with every mass set to 25 u, melted the middle of the stack at 5000 K, held it at 3200 K for 4.5 ps, cooled it to 1400 K in 9 ps and then to 100 K, and relaxed it. r²SCAN at 500 eV (PAW, Γ point, dipole correction) then relaxed it for up to 12 steps, towards 0.12 eV/Å. Atoms tagged 0 stayed where the potentials put them, and those tagged 2 moved as one body. The undoped stacks' and crystalline oxides' values were calculated beforehand in the DFT code, with the same PAW files. A threshold shift is the vacuum step of a blank, which is the same stack with a layer of HfO₂, less this stack's.", "check_against_measurements": "This method missed its check: for six elements, differences between mean shifts were 0.32 V off, where 0.25 was allowed and predicting no change gives 0.44. That supports a large change's direction, and not its size. The other quantities are unchecked.", "limits": "There is no silicon channel, gate metal or fixed charge, and the layer was put at the interface by hand. The potentials have no explicit long-range electrostatics. PET-MAD's energies favour large dipoles more than r²SCAN's do, so it probably exaggerates differences between layers. The slab's free faces can set its gap. The melt's height is fixed by an assumed volume for each oxide, which the added thickness mostly repeats.", "note": "This is one small glass. Its step scatters from glass to glass by 0.6 to 1.2 V, depending on the layer, so only the mean of many is a prediction. A state's shares are as the DFT code divides it among the atoms, and another division would give other shares.", "zero_of_the_shifts": "The blank only adds HfO₂ to HfO₂, which should shift nothing, yet its vacuum step lies 0.26 ± 0.05 V from that of the stack with no layer, for an unknown cause. So the zero of these shifts is unsure by about that much, and those from the blank were mostly more negative than the measured ones.", "threshold_shift_of_all_cells_V": {"mean": -0.544, "standard_error": 0.069, "cells": 126, "mean_from_the_stack_with_no_layer": -0.279}, "r2SCAN": {"vacuum_step_hafnia_less_silica_eV": -1.144, "slab_gap_eV": 3.578, "highest_filled_state_shares": {"Si": 0.0, "O": 0.96, "Hf": 0.04, "La": 0.0, "Mg": 0.0}, "lowest_empty_state_shares": {"Si": 0.0, "O": 0.4, "Hf": 0.57, "La": 0.03, "Mg": 0.0}, "threshold_shift_V": -0.249, "largest_force_left_eV_per_angstrom": 0.104, "dopants": {"La": {"effective_coordination_number": 5.62, "oxygen_bond_angstrom": 2.437, "share_of_its_oxygens_on_Si": 0.46, "share_of_its_oxygens_on_Hf": 0.68}, "Mg": {"effective_coordination_number": 4.17, "oxygen_bond_angstrom": 1.997, "share_of_its_oxygens_on_Si": 0.33, "share_of_its_oxygens_on_Hf": 0.67}}, "Si_O_Si_bridges": 39, "oxygens_on_one_Si": 18, "O_O_bonds": 0}, "structure_from_the_learned_potentials": {"cell_angstrom": [10.5, 10.5, 29.0], "elements": "Si O O O O O O O O O Si Si O Si O O O O O Si O O Si Si Si O O Si O O O O O Si Si Si Si O O O Si O Si O O Si O Si O O O O O O O Si Si O O Si O Si Si O O Si O O O O O Si Hf Hf O Hf Hf O O O Hf O Hf O O O O O O O O O O O Hf Hf O O O O O O O O O O O Hf O O O Hf O Hf Hf O Hf O O Hf O Hf Hf O O Hf O O Hf O O Hf Hf O Hf O O O Hf O Hf O O Hf La O O La O O O O Mg La La O O Mg La La O O O", "tags": "0100100000001111101000011001101000111101010101101010101100100110000111101112121222122222222111221122211212211212121112121222111221112121111212211111111111111111111", "positions_angstrom": [[1.001, 0.464, 6.238], [0.519, 9.098, 10.084], [0.733, 9.462, 5.611], [10.414, 1.648, 5.896], [2.774, 7.804, 10.568], [9.079, 9.995, 8.575], [3.467, 5.588, 7.45], [7.79, 6.24, 5.25], [2.524, 7.428, 5.624], [0.857, 7.606, 7.562], [3.625, 1.691, 6.701], [9.263, 5.832, 5.832], [5.641, 8.009, 15.316], [4.527, 6.814, 15.339], [6.477, 1.954, 12.235], [7.642, 1.932, 18.706], [5.133, 8.272, 11.898], [1.061, 4.887, 7.799], [0.29, 7.535, 15.292], [0.24, 6.236, 8.192], [2.949, 3.075, 7.188], [9.174, 3.035, 7.929], [0.988, 7.881, 5.96], [7.251, 4.965, 11.177], [5.214, 2.709, 11.42], [4.939, 6.402, 5.301], [7.831, 2.153, 5.872], [7.988, 2.373, 11.67], [0.441, 6.449, 9.812], [4.55, 7.909, 7.382], [4.944, 1.908, 10.066], [6.599, 3.22, 7.929], [0.977, 0.293, 7.843], [2.572, 4.368, 8.062], [0.785, 1.324, 18.191], [0.083, 10.459, 9.177], [1.151, 7.695, 10.617], [7.366, 8.956, 10.45], [10.41, 6.859, 5.24], [4.425, 9.816, 10.013], [3.802, 6.824, 6.417], [5.773, 4.243, 11.232], [9.294, 2.764, 6.306], [7.861, 4.82, 9.668], [5.089, 1.95, 6.034], [6.369, 7.752, 10.974], [2.684, 4.07, 9.639], [7.906, 3.385, 8.906], [8.849, 1.238, 12.365], [3.947, 0.714, 7.935], [2.971, 7.359, 14.925], [9.305, 6.053, 7.456], [0.244, 1.054, 10.334], [6.349, 5.993, 7.411], [0.976, 5.012, 16.497], [5.166, 2.769, 16.443], [7.565, 9.588, 8.905], [6.233, 4.165, 5.475], [0.749, 7.566, 12.201], [6.339, 5.727, 5.805], [6.504, 0.295, 8.68], [4.963, 0.562, 9.159], [3.771, 8.948, 11.218], [2.498, 0.951, 5.79], [7.126, 8.416, 7.886], [6.422, 2.822, 6.342], [9.533, 4.225, 5.58], [7.195, 6.505, 11.661], [5.67, 7.088, 9.675], [3.929, 2.773, 12.367], [2.932, 9.873, 12.226], [5.906, 7.376, 8.117], [5.226, 3.187, 19.698], [8.727, 8.254, 19.539], [1.565, 7.569, 17.65], [8.771, 7.047, 23.332], [5.296, 8.108, 19.631], [1.768, 8.301, 21.747], [5.14, 1.238, 16.992], [1.771, 0.327, 21.942], [3.52, 9.714, 22.231], [5.27, 8.302, 21.749], [10.178, 6.364, 17.325], [0.024, 5.897, 23.755], [3.52, 3.09, 23.702], [8.771, 5.575, 21.945], [0.02, 8.337, 23.704], [5.269, 3.051, 21.746], [7.016, 3.089, 23.701], [7.02, 8.34, 23.707], [3.522, 0.65, 23.756], [3.3, 9.606, 19.988], [2.601, 5.185, 13.009], [4.472, 6.393, 16.916], [3.521, 4.462, 22.231], [0.02, 9.712, 22.233], [8.645, 1.904, 14.875], [6.764, 3.062, 16.216], [0.021, 3.089, 23.7], [7.02, 0.65, 23.76], [1.771, 3.052, 21.746], [6.864, 6.999, 19.038], [2.215, 1.993, 17.766], [3.521, 5.9, 23.758], [5.165, 5.611, 14.529], [8.77, 8.302, 21.749], [5.272, 0.326, 21.941], [7.629, 0.474, 13.914], [5.65, 0.233, 14.31], [5.269, 5.576, 21.942], [1.437, 10.219, 18.176], [7.02, 9.712, 22.235], [4.468, 1.445, 19.603], [1.772, 7.047, 23.329], [8.079, 1.536, 16.805], [10.117, 1.481, 17.012], [1.815, 8.762, 15.988], [8.77, 0.325, 21.946], [7.019, 4.156, 20.082], [5.271, 1.797, 23.329], [7.554, 10.262, 16.096], [8.77, 1.798, 23.331], [5.27, 7.047, 23.331], [7.019, 5.901, 23.755], [3.697, 4.32, 20.095], [5.538, 9.771, 16.136], [10.401, 9.37, 20.129], [0.021, 0.65, 23.756], [1.772, 1.799, 23.329], [3.459, 7.118, 19.533], [0.085, 4.798, 13.541], [1.614, 8.387, 19.565], [7.019, 4.463, 22.231], [1.242, 10.108, 14.667], [0.022, 4.463, 22.23], [3.469, 9.962, 16.151], [7.046, 9.333, 20.131], [9.173, 8.359, 17.594], [3.56, 0.364, 18.325], [1.773, 5.577, 21.939], [8.817, 3.201, 19.55], [3.516, 8.341, 23.701], [8.77, 3.051, 21.747], [1.196, 6.361, 13.786], [6.846, 5.506, 17.186], [8.548, 6.37, 16.092], [9.098, 4.576, 18.137], [0.233, 3.162, 15.112], [5.1, 9.352, 18.079], [7.936, 2.263, 10.071], [8.757, 9.415, 13.837], [8.219, 3.949, 12.057], [4.153, 4.271, 13.714], [0.282, 10.274, 12.51], [3.287, 0.88, 14.038], [0.03, 2.061, 19.429], [4.856, 3.776, 17.71], [8.869, 8.326, 15.551], [2.86, 5.303, 18.158], [1.578, 3.62, 11.559], [1.309, 2.056, 13.31], [10.346, 6.802, 19.388], [4.154, 2.954, 15.207]]}, "structure_after_r2SCAN": {"cell_angstrom": [10.5, 10.5, 29.0], "elements": "Si O O O O O O O O O Si Si O Si O O O O O Si O O Si Si Si O O Si O O O O O Si Si Si Si O O O Si O Si O O Si O Si O O O O O O O Si Si O O Si O Si Si O O Si O O O O O Si Hf Hf O Hf Hf O O O Hf O Hf O O O O O O O O O O O Hf Hf O O O O O O O O O O O Hf O O O Hf O Hf Hf O Hf O O Hf O Hf Hf O O Hf O O Hf O O Hf Hf O Hf O O O Hf O Hf O O Hf La O O La O O O O Mg La La O O Mg La La O O O", "tags": "0100100000001111101000011001101000111101010101101010101100100110000111101112121222122222222111221122211212211212121112121222111221112121111212211111111111111111111", "positions_angstrom": [[1.001, 0.464, 6.238], [0.508, 9.07, 10.06], [0.733, 9.462, 5.611], [10.414, 1.648, 5.896], [2.752, 7.78, 10.567], [9.079, 9.995, 8.575], [3.467, 5.588, 7.45], [7.79, 6.24, 5.25], [2.524, 7.428, 5.624], [0.857, 7.606, 7.562], [3.625, 1.691, 6.701], [9.263, 5.832, 5.832], [5.497, 8.078, 15.196], [4.35, 6.943, 15.408], [6.392, 1.993, 12.185], [7.43, 2.034, 18.54], [5.1, 8.266, 11.888], [1.061, 4.887, 7.799], [0.104, 7.755, 15.215], [0.24, 6.236, 8.192], [2.949, 3.075, 7.188], [9.174, 3.035, 7.929], [0.988, 7.881, 5.96], [7.232, 4.986, 11.142], [5.141, 2.773, 11.36], [4.939, 6.402, 5.301], [7.831, 2.153, 5.872], [7.916, 2.394, 11.647], [0.432, 6.438, 9.821], [4.55, 7.909, 7.382], [4.9, 1.908, 10.045], [6.599, 3.22, 7.929], [0.977, 0.293, 7.843], [2.572, 4.368, 8.062], [0.564, 1.344, 17.978], [0.08, 10.438, 9.169], [1.126, 7.682, 10.666], [7.353, 8.962, 10.451], [10.41, 6.859, 5.24], [4.421, 9.795, 9.998], [3.802, 6.824, 6.417], [5.748, 4.28, 11.134], [9.294, 2.764, 6.306], [7.899, 4.829, 9.658], [5.089, 1.95, 6.034], [6.347, 7.762, 10.974], [2.716, 4.093, 9.629], [7.906, 3.385, 8.906], [8.761, 1.238, 12.308], [3.947, 0.714, 7.935], [2.812, 7.444, 15.017], [9.305, 6.053, 7.456], [0.194, 1.029, 10.322], [6.349, 5.993, 7.411], [0.831, 5.264, 15.956], [4.987, 2.859, 16.302], [7.565, 9.588, 8.905], [6.233, 4.165, 5.475], [0.707, 7.596, 12.237], [6.339, 5.727, 5.805], [6.504, 0.295, 8.68], [4.957, 0.551, 9.159], [3.738, 8.94, 11.201], [2.498, 0.951, 5.79], [7.126, 8.416, 7.886], [6.422, 2.822, 6.342], [9.533, 4.225, 5.58], [7.177, 6.515, 11.657], [5.67, 7.086, 9.671], [3.866, 2.889, 12.311], [2.878, 9.88, 12.178], [5.906, 7.376, 8.117], [5.084, 3.295, 19.524], [8.577, 8.267, 19.37], [1.377, 7.565, 17.575], [8.603, 7.151, 23.147], [5.205, 8.166, 19.428], [1.6, 8.405, 21.563], [5.023, 1.329, 16.847], [1.603, 0.43, 21.757], [3.352, 9.817, 22.046], [5.102, 8.405, 21.565], [9.994, 6.462, 17.118], [-0.145, 6.001, 23.57], [3.352, 3.194, 23.518], [8.602, 5.678, 21.761], [-0.148, 8.441, 23.519], [5.101, 3.154, 21.561], [6.848, 3.193, 23.517], [6.852, 8.443, 23.522], [3.354, 0.754, 23.571], [3.049, 9.783, 19.793], [2.508, 5.292, 13.046], [4.411, 6.667, 17.028], [3.353, 4.566, 22.046], [-0.148, 9.816, 22.049], [8.389, 1.986, 14.72], [6.57, 3.18, 16.045], [-0.147, 3.192, 23.516], [6.851, 0.754, 23.576], [1.603, 3.156, 21.561], [6.749, 7.059, 18.848], [1.999, 2.043, 17.637], [3.353, 6.003, 23.574], [4.964, 5.607, 14.775], [8.602, 8.405, 21.565], [5.104, 0.429, 21.757], [7.438, 0.491, 13.772], [5.466, 0.272, 14.165], [5.101, 5.68, 21.758], [1.213, 10.23, 17.87], [6.852, 9.816, 22.051], [4.346, 1.552, 19.42], [1.604, 7.15, 23.145], [7.867, 1.621, 16.639], [9.911, 1.503, 16.802], [1.568, 8.965, 15.977], [8.601, 0.429, 21.762], [6.878, 4.263, 19.884], [5.103, 1.901, 23.145], [7.379, 10.33, 15.95], [8.602, 1.901, 23.146], [5.102, 7.151, 23.147], [6.851, 6.004, 23.571], [3.541, 4.426, 19.913], [5.365, 9.846, 15.994], [10.256, 9.404, 19.944], [-0.147, 0.753, 23.572], [1.604, 1.902, 23.144], [3.276, 7.242, 19.475], [-0.037, 4.843, 13.305], [1.506, 8.487, 19.427], [6.851, 4.566, 22.046], [1.085, 10.274, 14.593], [-0.147, 4.566, 22.046], [3.31, 10.073, 16.038], [6.872, 9.384, 19.949], [9.039, 8.419, 17.427], [3.405, 0.488, 18.162], [1.605, 5.68, 21.755], [8.653, 3.271, 19.347], [3.348, 8.444, 23.516], [8.602, 3.155, 21.563], [1.062, 6.318, 13.948], [6.684, 5.547, 16.952], [8.386, 6.452, 15.887], [9.007, 4.516, 17.821], [-0.024, 3.2, 14.873], [4.935, 9.462, 17.948], [7.914, 2.264, 10.056], [8.561, 9.434, 13.684], [8.14, 3.956, 12.059], [4.043, 4.368, 13.696], [0.146, 10.22, 12.436], [3.127, 0.968, 13.913], [-0.2, 2.02, 19.242], [4.659, 3.885, 17.546], [8.666, 8.411, 15.4], [2.732, 5.469, 18.037], [1.488, 3.789, 11.514], [1.164, 2.157, 13.182], [10.0, 6.731, 19.198], [3.941, 2.989, 15.099]]}, "run_times": ["melt and quench of 2 cells with the learned potential PET-MAD, 64 runs (163 atoms): 2,056 to 5,463 s each on 4 vCPUs (AMD EPYC, Intel Xeon).", "r²SCAN relaxation, 126 runs (163 atoms): 130 to 1,142 s each on 16 vCPUs (AMD EPYC, Intel Xeon).", "HSE06 single point, 4 runs (163 atoms): 418 to 1,018 s each on 16 vCPUs (AMD EPYC, Intel Xeon)."]}